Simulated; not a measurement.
{"formula": "Ba5Nb4O15", "space_group": "P-3m1", "property": "the electronic and static permittivities, Born charges and optical vibrations at Γ", "method": {"name": "the dielectric response, starting from the crystal as relaxed in PBE0", "program": "our DFT code", "run_in": "PBE0", "as_run": ["Our DFT code calculated the response to a field and the vibrations at Γ by perturbation theory in PBE0, for the relaxed crystal. The force constants come from a coarser k-mesh than usual, and are corrected by the change that r²SCAN shows between the two."], "by_quantity": ["birefringence: PBE0, of the electrons alone, at long wavelengths; in size", "refractive index: PBE0, of the electrons alone, at long wavelengths"], "in_general": "Perturbation theory gives the electronic permittivity and, except in most magnets, the Born charges. Where it can't take the ground state's functional, another stands in. Harmonic vibrations give the ions' part. Against measurements, r²SCAN's electronic permittivity was typically 5% off (HSE06's 2%), at worst 31% high or 66% low, and the top frequency 3%. Across 120 crystals, r²SCAN's static permittivity was typically 4% off below 20, and 21% above. Our DFT code gives the electrons' response and force constants. A repeat uses VASP. Our own scripts take slopes where runs give only forces or Berry phases, impose symmetry and sum rules, find the modes, and apply Gonze and Lee's formulas."}, "notes": ["Our DFT code calculated the response to a field and the vibrations at Γ by perturbation theory in PBE0, for the relaxed crystal. The force constants come from a coarser k-mesh than usual, and are corrected by the change that r²SCAN shows between the two."], "values": {"electronic_permittivity": 4.33, "static_permittivity": 100.5, "refractive_index": 2.082, "birefringence": 0.12, "lowest_optical_vibration_at_Γ_in_cm⁻¹": 60, "highest_vibration_at_Γ_without_the_longitudinal_shift_in_cm⁻¹": 874, "highest_vibration_at_Γ_with_the_longitudinal_shift_in_cm⁻¹": 879}, "structure": {"cell": {"a": 5.792, "c": 11.812}, "sites": [["Ba", "1a", 0, 0, 0], ["Ba", "2d", "1/3", "2/3", 0.208], ["Ba", "2d", "1/3", "2/3", 0.5699], ["Nb", "2c", 0, 0, 0.3159], ["Nb", "2d", "1/3", "2/3", 0.8952], ["O", "3e", 0.5, 0, 0], ["O", "6i", 0.1628, 0.8372, 0.3858], ["O", "6i", 0.1701, 0.8299, 0.8091]], "relaxed_in": "PBE0", "starting_structure": "a measured one from the Crystallography Open Database"}, "notes_on_the_results": {"notes": ["Electronic permittivity ε∞, with the ions held: 4.50 in the plane of a and b and 4.01 along c, with a mean of 4.33. Well below the gap and above the vibrations, the mean gives a refractive index of 2.082, and the birefringence is 0.120, with the lower index for a field along c.", "Born charges in e, as means over directions, with their range over an element's sites: Ba +2.63 to +3.09, Nb +5.81 to +7.16, O −2.97 to −2.42.", "Static permittivity, with the ions free and the cell held: 139 in the plane of a and b and 23.5 along c, with a mean of 101. Of the 96.2 that the ions add to the mean, 41.5 comes from the vibration at 60 cm⁻¹ (kinetic energy 63% Ba and 30% O) and 39.7 from that at 95 cm⁻¹ (59% O and 35% Ba). The polar vibrations' mean frequency, weighted by what each adds and taken over inverse squares, is 76 cm⁻¹.", "Optical vibrations at Γ, without the longitudinal shift, run from 60 to 874 cm⁻¹, and number 69. The lowest one's kinetic energy is 63% Ba and 30% O, and the highest one's 95% O. With the field that a long polar wave brings, the highest frequency in any direction is 879 cm⁻¹."]}, "run_times": {"this_calculation": ["Our DFT code, PBE0 DFPT Γ-point phonons with their ground state (24 atoms, 18 k-points): 14 min on 32 vCPUs (AMD EPYC).", "Our DFT code, r²SCAN DFPT Γ-point phonons with their ground state, 2 runs (24 atoms): 2.3 min (18 k-points) and 5.1 min (36 k-points) on 16 vCPUs (AMD EPYC).", "Our DFT code, PBE0 single point (24 atoms, 9 k-points): 61 s on 16 vCPUs (AMD EPYC).", "Our DFT code, PBE0 DFPT permittivity and Born charges with their ground state (24 atoms, 9 k-points): 1.9 min on 16 vCPUs (AMD EPYC).", "Our DFT code, PBE0 DFPT permittivity and Born charges with their ground state (24 atoms, 36 k-points): 10 min on 32 vCPUs (Intel Xeon).", "Our DFT code, r²SCAN DFPT permittivity and Born charges with their ground state (24 atoms, 9 k-points): 68 s on 4 vCPUs (AMD EPYC).", "Our DFT code, r²SCAN DFPT permittivity and Born charges with their ground state (24 atoms, 36 k-points, 48-point k-mesh for the field's response in a reduced basis): 2.1 min on 16 vCPUs (AMD EPYC).", "Together these used 16 vCPU-hours."]}}